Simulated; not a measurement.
{"formula": "Cs2UO4", "space_group": "I4/mmm", "property": "a calculation that gave no result", "of": {"calculation": "a search for hops in a learned potential", "settings": {"ion": "O", "by": "interstitial"}}, "method": {"name": "a search for hops in a learned potential, for the crystal as relaxed in r²SCAN", "program": "UPET 0.3.1, and the DFT code"}, "notes": ["The remaining notes are on the crystal's structure and ground state.", "Where empty 5f levels set the gap, that in r²SCAN can be far narrower than a hybrid functional's, and we haven't tested it against measurement.", "With spin–orbit coupling a gap in r²SCAN is usually too narrow, so it needn't be nearer the real one than the gap without."], "structure": {"cell": {"a": 4.404, "c": 14.974}, "sites": [["Cs", "4e", 0, 0, 0.3445], ["U", "2a", 0, 0, 0], ["O", "4c", 0, 0.5, 0], ["O", "4e", 0, 0, 0.1284]], "relaxed_in": "r²SCAN", "starting_structure": "a calculated one from the Materials Project"}, "ground_state": {"method": "r²SCAN", "program": "dft", "energy_above_hull_meV_per_atom": 0, "magnetic_order": "none"}, "notes_on_the_results": {"notes": ["No barrier is given for interstitial O, since the learned potential PET-OMat lets the extra O bond to another, as a neutral atom would and an ion wouldn't, so it may have missed the ion's own hops. So DFT had no sound path to calculate. The search ran in the learned potential PET-OMat, in a supercell of 63 atoms that repeats every 12.0 Å, with the crystal's lattice held. The interstitial and its saddles were then relaxed again in a cell of 252 atoms (18.7 Å), whose energies are given. The potential has no notion of charge. The interstitial can rest in several forms. Form A is at (0.17, 0.50, 0.00), with 1 O at 1.46 Å. Form B, which is 0.24 eV higher, is a pair of O atoms 1.44 Å apart that share one O2 site. Form C, which is 0.48 eV higher, is at (0.00, 0.50, 0.05), with 1 O at 1.46 Å. Energies are counted from the interstitial's lowest form. The interstitial's lowest hops are one from form B to form B, in which the interstitial only turns in place, 2 atoms moving by 1.02 and 1.02 Å, with its saddle at 0.37 eV; one from form A to form C, of 0.73 Å along c, at 0.59 eV; one from form A to form A, of 2.65 Å in the ab plane, at 1.29 eV; one from form B to form C, in which 2 atoms move together, by 2.62 and 0.76 Å, at 1.48 eV; one from form B to form B, in which 3 atoms move, but not in step, by 2.96, 0.76 and 0.76 Å, at 2.08 eV. Of 40 candidate hops, 27 were followed to a saddle, and 21 of those proved to be several hops in a row. The search dropped 10 of the 40 beforehand, for lying over about 5 eV halfway or for sliding to another resting place. As the potential relaxes them, without DFT, the hops that it followed to a saddle cross the crystal in the ab plane at 1.29 eV. That figure doesn't count as a value. Every barrier, place, length and energy here, but the perfect crystal's, comes from structures that the learned potential relaxed and DFT didn't. In the supercell the potential has 1.30 eV for the saddle that limits its own easiest path, and on the same structures, with no atom moved, a second potential, MACE-MPA-0, has 1.26 eV."]}, "run_times": {"this_calculation": ["The learned potential PET-OMat, relaxations and nudged elastic bands for an interstitial's hops, then single points of the smaller cell in MACE-MPA-0 (64 atoms, at least 27 paths, minima and saddles relaxed again with 253 atoms): 3.8 h on 16 vCPUs (AMD EPYC)."]}}